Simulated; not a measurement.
{"formula": "Lu4Po3S4", "space_group": "C2/m", "property": "Bader charges", "method": {"name": "r²SCAN+rVV10, with Bader's analysis of the density", "program": "our DFT code", "known_error": "In our tests on over 100 crystals, our DFT code's and VASP's mean charges of an element differed by 0.01 e in the median, and by about 0.3 e at most, in perchlorates, where our DFT code's match a calculation with all the electrons."}, "notes": ["Sites are numbered by element in the order of the structure's list, and are given only where an element's atoms differ by 0.05 e or more.", "A Bader charge is not an oxidation state: in a salt it's usually smaller, and in an alloy it also counts how the atoms share the space.", "Our own script averages the atoms' charges, and gives any maximum of the density on a bond between two like atoms of a non-metal or metalloid to those atoms.", "The values leave out spin–orbit coupling.", "The remaining notes are on the crystal's structure and ground state.", "Nearly all the compounds of Po from which the hull is built are copies of like elements' compounds, so a missing competing phase is likelier than usual.", "The ground state's two gaps alone don't show whether spin–orbit coupling has inverted the bands.", "Without spin–orbit coupling, the gap in r²SCAN+rVV10 of a compound of Pb, Bi or Po can be far wider than the real one, as it is in PbTe and Bi₂Te₃.", "With spin–orbit coupling a gap in r²SCAN+rVV10 is usually too narrow, unless the bands are inverted, so it needn't be nearer the real one than the gap without."], "values": {"mean_charges_e": {"Lu": 1.91, "Po": -0.77, "S": -1.33}, "charges_of_unlike_sites_e": {"Po1": -1.09, "Po2": -0.61}, "mean_basin_volumes_Å3": {"Lu": 14.7, "Po": 41.6, "S": 27.1}}, "structure": {"cell": {"a": 6.597, "b": 13.797, "c": 6.583, "beta": 102.9}, "sites": [["Lu", "8j", 0.2348, 0.3369, 0.7416], ["Po", "2a", 0, 0, 0], ["Po", "4i", 0.3562, 0, 0.648], ["S", "4g", 0, 0.2803, 0], ["S", "4h", 0, 0.2114, 0.5]], "relaxed_in": "r²SCAN+rVV10", "starting_structure": "a guess, made by putting other elements into another crystal's structure, with its cell estimated from like compounds, by learned potentials and a fit to DFT's volumes"}, "ground_state": {"method": "r²SCAN+rVV10", "program": "our DFT code", "energy_above_hull_meV_per_atom": 6, "magnetic_order": "none"}, "run_times": {"this_property": ["Our DFT code, r²SCAN+rVV10 single point with Bader charges (11 atoms, 135 k-points): 9 s on 16 vCPUs (AMD EPYC)."]}}